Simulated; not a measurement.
{"formula": "LaRhPdSbAs", "space_group": "P4/nmm", "property": "Mössbauer parameters", "of": {"nucleus": "121Sb"}, "method": {"name": "r²SCAN", "program": "dft", "known_error": "In our tests its isomer shifts missed 16 measured ones by 0.5 mm/s on average, and its quadrupole couplings missed 83 measured ones of various elements, three of them Sb's, by 10% in the median."}, "notes": ["The parameters are for atoms at rest. Velocities are for the γ ray of 37.13 keV. The coupling is eQVzz, for the ground level's tabulated quadrupole moment Q of −543 mb (Stone, IAEA, INDC(NDS)-0833, 2021).", "The isomer shift is against InSb, from the density at the nucleus by a straight line that is fitted to the measured shifts of 16 sites. In our tests that line put InSb itself at +0.47 mm/s, and not at zero. How well it ranks similar crystals hasn't been tested.", "Spin–orbit coupling is left out, which can move the gradients at and beside Sb. In our tests it moved some heavy elements' by next to nothing, and Bi's in Bi₂Se₃ by over half."], "values": {"sites": {"Sb": {"isomer_shift_mm_per_s": 1.01, "quadrupole_coupling_mm_per_s": 7.18, "Vzz_1e21_V_per_m2": -16.4, "asymmetry": 0, "Vzz_axis": "along c"}}}, "structure": {"origin_choice": 2, "cell": {"a": 4.492, "c": 10.263}, "sites": [["La", "2c", 0.25, 0.25, 0.2305], ["Rh", "2c", 0.25, 0.25, 0.631], ["Pd", "2a", 0.75, 0.25, 0], ["Sb", "2b", 0.75, 0.25, 0.5], ["As", "2c", 0.25, 0.25, 0.8675]], "relaxed_in": "r²SCAN", "starting_structure": "a calculated one from the Open Quantum Materials Database"}, "ground_state": {"method": "r²SCAN", "program": "dft", "energy_above_hull_meV_per_atom": 60, "magnetic_order": "none"}, "notes_on_the_results": {"notes": ["By Löwdin's projections, Sb's valence shell holds 1.55 s and 3.32 p electrons, of which the p orbital along the axis of Vzz holds 1.24 electrons, and the two across it 1.04 each on average. These counts move charge from anions to cations, so they compare only between sites with like neighbours, and to about 0.03 electron. In our tests such counts followed large changes of a gradient, but not always those of about 10%. In a few test crystals an s electron was worth about −19 mm/s of shift, and a p electron +1."]}, "run_times": {"this_property": ["r²SCAN single point with electric field gradients, 2 runs (10 atoms): 16 s (968 k-points) and 31 s (1,960 k-points) on 16 vCPUs (Intel Xeon).", "r²SCAN single point (10 atoms, 432 k-points): 66 s on 4 vCPUs (Intel Xeon).", "Together these used 17 vCPU-minutes."]}}